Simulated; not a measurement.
{"formula": "HgCl", "space_group": "I4/mmm", "property": "the phonon spectrum, its stability, and the vibrational entropy and zero-point energy", "method": {"name": "harmonic phonons, starting from the crystal as relaxed in r²SCAN+rVV10", "program": "dft", "settings": {"functional": "r2SCAN"}, "run_in": "r²SCAN+rVV10", "as_run": ["Harmonic phonons with r²SCAN+rVV10, by frozen waves at 10 distinct wavevectors, interpolated by phonopy from a superlattice that is at least 12 Å across. The LO–TO splitting is from Born charges and ε∞ found by perturbation theory with r²SCAN."], "by_quantity": ["highest phonon at Γ without LO–TO splitting: r²SCAN+rVV10, harmonic"], "in_general": "Force constants come from frozen waves, after relaxing the crystal again if the functional is another, and the LO–TO splitting from Born charges. Anharmonicity is left out, so a structure that heat keeps stable can have imaginary modes. Soft modes depend strongly on the cell, and therefore on the functional. Nine in ten simple crystals' entropies lie within 6% of measured ones (76 tests; CRC Handbook; Robie and Hemingway, 1995). The DFT code gives the forces and Born charges. Our own scripts find the force constants and frequencies at the calculated wavevectors. phonopy interpolates between them, and the scripts sum over its modes."}, "notes": ["Harmonic phonons with r²SCAN+rVV10, by frozen waves at 10 distinct wavevectors, interpolated by phonopy from a superlattice that is at least 12 Å across. The LO–TO splitting is from Born charges and ε∞ found by perturbation theory with r²SCAN.", "Dispersion: every mode's frequency in cm⁻¹ along three lines from Γ, in the reciprocal axes of the conventional cell, up to the wave that doubles the primitive cell. A point with * is interpolated. At ζ = 0 the modes have the field of a long wave along that line."], "caution": "Some of these results are doubtful; see the notes after them.", "values": {"has_no_imaginary_phonon_by_r²SCAN+rVV10": false, "lowest_optical_phonon_at_Γ_(negative_if_imaginary)_by_r²SCAN+rVV10_in_cm⁻¹": 41, "highest_phonon_at_Γ_without_the_LO_shift_by_r²SCAN+rVV10_in_cm⁻¹": 266, "lowest_phonon_among_the_waves_that_double_the_cell_(negative_if_imaginary)_by_r²SCAN+rVV10_in_cm⁻¹": -14, "most_imaginary_phonon_(negative_or_0_if_there_is_none)_by_r²SCAN+rVV10_in_cm⁻¹": -14, "top_of_the_phonon_spectrum_by_r²SCAN+rVV10_in_cm⁻¹": 290, "mean_phonon_frequency_by_r²SCAN+rVV10_in_cm⁻¹": null, "ratio_of_the_lowest_phonon_gap's_upper_edge_to_its_lower_(1_if_there_is_no_gap)_by_r²SCAN+rVV10": null, "zero-point_energy_by_r²SCAN+rVV10_in_meV_per_atom": null, "vibrational_entropy_at_298_K_by_r²SCAN+rVV10_in_J/(K·mol_of_atoms)": null, "harmonic_heat_capacity_at_298_K_by_r²SCAN+rVV10_in_J/(K·mol_of_atoms)": null}, "structure": {"cell": {"a": 4.411, "c": 11.014}, "sites": [["Hg", "4e", 0, 0, 0.1161], ["Cl", "4e", 0, 0, 0.3389]], "relaxed_in": "r²SCAN+rVV10", "starting_structure": "a measured one from the Crystallography Open Database"}, "notes_on_the_results": {"notes": ["Stability: there are imaginary modes at 2 of the 10 wavevectors that were calculated. The lowest mode is 14i cm⁻¹ at q = (1/2, 1/2, 0). It has 75% of its kinetic energy on Hg and 25% on Cl, and moves the atoms mostly perpendicular to c. Cl moves furthest. So the crystal would distort at 0 K, unless zero-point motion prevents it. Heat can make such a structure stable, which harmonic phonons can't show. Here q is in the reciprocal axes of the conventional cell.", "At Γ the optical modes are at 41 (×2), 78 (×2), 142 (×2), 162, 223 and 266 cm⁻¹. That is without the field of a longitudinal wave, with which the highest is 276 cm⁻¹. The whole spectrum's top is 290 cm⁻¹.", "On the zone's boundary, where a wave doubles the cell, the lowest mode at each point is 14i cm⁻¹ at q = (1/2, 1/2, 0), 31 cm⁻¹ at q = (1/2, 0, 1/2) and 32 cm⁻¹ at q = (0, 0, 1).", "The following don't count as values, since they need every mode to be real. With every imaginary mode, which is 0.3% of all, taken as a real one of the same size, the sums over the zone give a mean frequency of 111 cm⁻¹, a zero-point energy of 20.6 meV per atom, and at 298 K an entropy of 48.2 and a heat capacity of 24.1 J/(K·mol of atoms). The lowest gap in the spectrum runs from 60 to 71 cm⁻¹.", "Along (ζ, 0, 0), ζ = 0: 0 (×3), 41 (×2), 78, 142 (×2), 143, 162, 223, 266; ζ = 1/4*: 20, 24, 32, 41, 50, 90, 133, 138, 140, 162, 227, 266; ζ = 1/2: 33, 35, 41, 48, 56, 122, 124, 125, 128, 160, 236, 271; ζ = 3/4*: 34, 38, 39, 42, 54, 96, 100, 133, 136, 157, 244, 282; ζ = 1: 32 (×2), 33 (×2), 60, 78 (×2), 136 (×2), 154, 248, 290.", "Along (ζ, ζ, 0), ζ = 0: as above; ζ = 1/8*: 2i, 14, 30, 41, 45, 77, 137, 139, 144, 162, 225, 266; ζ = 1/4: 7i, 26, 43, 45, 48, 76, 119, 135, 147, 161, 230, 267; ζ = 3/8*: 12i, 34, 42, 44, 44, 73, 90, 139, 150, 159, 235, 270; ζ = 1/2: 14i, 37, 39, 39, 45, 71, 72, 142, 151, 156, 237, 271.", "Along (0, 0, ζ), ζ = 0: 0 (×3), 41 (×2), 78 (×2), 142 (×2), 162, 266, 276; ζ = 1/4*: 9 (×2), 25, 41 (×2), 78 (×2), 141 (×2), 159, 263, 279; ζ = 1/2: 17 (×2), 40 (×2), 45, 78 (×2), 139 (×2), 155, 257, 284; ζ = 3/4*: 26 (×2), 38 (×2), 57, 78 (×2), 137 (×2), 154, 251, 288; ζ = 1: 32 (×2), 33 (×2), 60, 78 (×2), 136 (×2), 154, 248, 290."], "on_the_method": {"caveats": ["Stability: there are imaginary modes at 2 of the 10 wavevectors that were calculated.", "The following don't count as values, since they need every mode to be real. With every imaginary mode, which is 0.3% of all, taken as a real one of the same size, the sums over the zone give a mean frequency of 111 cm⁻¹, a zero-point energy of 20.6 meV per atom, and at 298 K an entropy of 48.2 and a heat capacity of 24.1 J/(K·mol of atoms)."]}}, "run_times": {"this_calculation": ["r²SCAN+rVV10 single point, 9 runs: from 35 s (4 atoms, 256 k-points) to 4.9 min (8 atoms, 128 k-points) on 4 vCPUs (Intel Xeon), summing to 23 min.", "r²SCAN+rVV10 single point, 18 runs: from 29 s (8 atoms, 128 k-points) to 2.8 min (16 atoms, 64 k-points) on 16 vCPUs, summing to 20 min.", "r²SCAN DFPT permittivity and Born charges with their ground state (4 atoms, 75 k-points, 144-point k-mesh for the field's response in a reduced basis): 5.2 min on 4 vCPUs (Intel Xeon).", "phonopy, phonon spectrum and thermal properties from given force constants (4 atoms): 2 s on 4 vCPUs (AMD EPYC).", "phonopy, phonon dispersion from given force constants (4 atoms): 2 s on 4 vCPUs (AMD EPYC).", "Together these used 7.3 vCPU-hours."]}}